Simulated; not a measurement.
{"step": "CHCHC(C)CHCH* → CHCHCCHCH* + C*", "face": "HfSi(210)", "about": "Part of a network of reactions for the thermal atomic layer deposition of HfSi on itself. The slab was cut from the crystal at rev-vdW-DF2's lattice (a = 6.878, b = 3.778, c = 5.234 Å), and is 6.0 Å thick, with its lowest 42% of atoms held and Si outermost. In rev-vdW-DF2 it had the lowest surface energy of 39 endings of 9 low-index faces that aren't polar, each in its smallest cell, at chemical potentials midway between those of the film's equilibria with its two neighbouring solids. In rev-vdW-DF2's tests of this slab with Cl, CO and an adatom, a finer k-mesh than the energies' moved an energy of adsorption by up to 0.004 eV (0.2%), a wider cell (where the site was the same) by 0.009 eV (0.5%), and more held layers by 0.07 eV (4.1%), where the percentages are of those energies' mean size.", "method": "Plane-wave PAW DFT in our DFT code. rev-vdW-DF2 made the structures and vibrations, from starts that learned potentials proposed, and r²SCAN+rVV10, optB88-vdW and RPBE are single points on those structures. optB88-vdW is close kin to rev-vdW-DF2, so their agreement shows little, and RPBE has no dispersion, so it binds large fragments too weakly. A star marks what is adsorbed. Each fragment is alone in its cell on a clean face, where a film that grows is crowded and rough. Energies are electronic, with no zero-point energy unless they say so. The slab is Hf24Si24, with its lowest 20 atoms held, in a cell of 1.07 nm² by 22.5 Å, with a dipole correction. Its k-mesh is 2×2 shifted for structures and 3×3 for energies, which are extrapolated from a Gaussian smearing of 0.2 eV. Each energy had a search for lower electronic states. rev-vdW-DF2's also tested for a magnet, and the other methods have spin only where it found one. Wavenumbers are with the slab held still, so by the reduced mass the stretch of a bond to one of its atoms is too low, by up to about half where that atom is much the lighter. Reactants and products are each at their lowest found, and apart, from runs that aren't among those timed here. Atoms count as bonded within 1.22 times the sum of their covalent radii plus 0.1 Å, and hollows of different stacking aren't told apart.", "search": "The learned potential PET-MAD began 18 scans and 40 guesses with the bonds half made, and refined the lowest, which it also tried at 24 other places. Another learned potential climbed from 32 copies of the lowest tops. DFT tried 1 of the lowest paths, and a lower one may exist. Moves between sites and conformers are taken to be faster than the step. One calculator jumped between all these structures, which is the likely cause of any warning on its trajectory's energy.", "known_errors": ["Against 15 barriers of small molecules on Ru, Rh, Ir and NiAl, derived from measurements (three are those of functionals that match molecular beams, one of them RPBE), the mean absolute error was 0.41 eV (46% of the mean size) in rev-vdW-DF2, 0.50 (55%) in r²SCAN+rVV10, 0.35 (39%) in optB88-vdW and 0.16 (18%) in RPBE. On average rev-vdW-DF2 put the 7 from the gas 0.56 eV (77%) too low, the 5 splittings on the surface 0.29 eV (31%) too low and the 3 recombinations 0.28 eV (22%) too high. In rev-vdW-DF2, 29 differences between them of over 0.2 eV (0.87 on average) were 58% off, and 86% had the right sign. So rev-vdW-DF2 missed our pass mark (0.2 eV and 25%, with differences under 50% off and 85% right in sign). RPBE met it. Trends between faces are barely tested. No measured case had a halogen, a precursor or a large ligand, or was on Mo or a silicide.", "A random 162 steps were searched again on PET-MAD alone, about three times as hard and from another seed. In rev-vdW-DF2 its top was over 0.1 eV lower (about 14% of a typical barrier) in 24, and that much higher in 11. Only 10 of the lower ones were converged saddles that lead to the products, and those were at most 0.5 eV lower.", "As a test of the program alone, VASP made r²SCAN+rVV10 single points on the same structures for 1099 steps of smaller fragments without spin. Its barriers differed from our DFT code's by a mean 0.004 eV (0.6% of their mean size), and by at most 0.03."], "outcome": "The top is a saddle that was converged on DFT's forces, with a negative curvature along its mode. DFT relaxations from its two sides gave the structures before and after it. Those could stop at 0.05 eV/Å, so either may be a shelf and no true minimum.", "top_above_the_reactants_eV": {"rev-vdW-DF2": 0.8, "r²SCAN+rVV10": 0.93, "optB88-vdW": 0.76, "RPBE": 0.92, "range": "0.17 eV, 20% of their mean size (0.17 eV without RPBE)"}, "reaction_energy_eV": {"rev-vdW-DF2": 0.15, "r²SCAN+rVV10": 0.25, "optB88-vdW": 0.07, "RPBE": 0.37, "range": "0.30 eV, 143% of their mean size (0.18 eV without RPBE)", "signs": "agree"}, "rates": {"about": "By transition-state theory, at kT/h over the highest in free energy of the top and the two sides, with no tunnelling, diffusion or count of equivalent paths. Where two fragments meet, a constant is per site, and is to be multiplied by both coverages. The adsorbate's atoms vibrate harmonically on a rigid slab, with imaginary modes and those under 50 cm⁻¹ raised to that, which understates the entropy of what is loosely bound.", "°C": [200, 300, 400], "forward": {"rev-vdW-DF2_zero_point_change_to_the_top_eV": -0.04, "rev-vdW-DF2_prefactor_over_the_top_at_300_°C_per_s": "1.1e+13", "log10_rate_constant_per_s": {"rev-vdW-DF2": [4.9, 6.3, 7.4], "r²SCAN+rVV10": [3.5, 5.2, 6.4], "optB88-vdW": [5.3, 6.7, 7.7], "RPBE": [3.6, 5.3, 6.5], "range": [1.8, 1.5, 1.3], "range_without_RPBE": [1.8, 1.5, 1.3]}}, "backward": {"rev-vdW-DF2_zero_point_change_to_the_top_eV": 0.01, "rev-vdW-DF2_prefactor_over_the_top_at_300_°C_per_s": "4.1e+12", "log10_rate_constant_per_s": {"rev-vdW-DF2": [5.6, 6.8, 7.7], "r²SCAN+rVV10": [5.3, 6.6, 7.5], "optB88-vdW": [5.2, 6.5, 7.4], "RPBE": [6.6, 7.7, 8.4], "range": [1.4, 1.2, 1.0], "range_without_RPBE": [0.4, 0.3, 0.3]}}}, "in_rev-vdW-DF2": {"apart": {"CHCHC(C)CHCH*": "C to 2 Hf and 1 Si; C to 1 Hf; C to 2 Hf (×2); C to 1 Hf and 1 Si (×2)", "CHCHCCHCH*": "C to 2 Hf (×2); C to 1 Hf (×2); C to 2 Hf and 1 Si", "C*": "C to 4 Hf and 1 Si"}, "along_the_path": {"before": {"eV_against_the_top_on_the_structures_mesh": -0.21, "parting_C1–C2_Å": 1.48, "bonded": "C to 3 Hf and 1 Si; C to 2 Hf; C to 1 Hf (×2); C to 1 Hf and 1 Si; C to 2 Hf and 1 Si; H to 1 Hf"}, "top": {"eV_against_the_top_on_the_structures_mesh": 0.0, "parting_C1–C2_Å": 1.84, "bonded": "C to 4 Hf and 1 Si; C to 2 Hf; C to 1 Hf (×2); C to 1 Hf and 1 Si; C to 2 Hf and 1 Si; H to 1 Hf"}, "after": {"eV_against_the_top_on_the_structures_mesh": -0.73, "parting_C1–C2_Å": 2.83, "bonded": "C to 4 Hf and 1 Si; C to 2 Hf; C to 1 Hf (×2); C to 1 Hf and 1 Si; C to 2 Hf and 1 Si; H to 1 Hf"}}, "at_the_top": {"bonds_to_the_slab_Å": {"C1–Si(s)": [1.84], "C1–Hf(s)": [2.12, 2.36, 2.45, 2.7], "C2–Hf(s)": [2.39, 2.42], "C3–Hf(s)": [2.48], "C5–Si(s)": [1.87], "C5–Hf(s)": [2.55], "C7–Hf(s)": [2.53], "C9–Si(s)": [1.92], "C9–Hf(s)": [2.38, 2.46], "H10–Hf(s)": [2.31]}, "own_bonds_Å": {"C1–C2": 1.84, "C2–C3": 1.43, "C3–C5": 1.4, "C2–C7": 1.44, "C7–C9": 1.42}, "bader_charge_e": -4.06, "bader_charges_e": {"C1": -1.77, "C2": -0.36, "C3": -0.12, "C5": -0.84, "C7": -0.07, "C9": -1.0}, "work_function_eV": {"clean": 4.4, "with_it": 3.85}, "d_band_centre_of_the_bonded_atoms_when_clean_eV": 1.4, "largest_move_of_a_slab_atom_Å": 1.12, "wavenumbers_cm-1": "339i 171 209 241 272 296 343 405 409 467 510 594 682 710 763 808 852 860 936 1071 1151 1221 1230 1257 1350 1388 2735 2971 3035 3086", "structure_Å": "C1 0.00 0.00 -0.06; C2 0.05 1.38 1.16; C3 1.12 1.06 2.05; H4 1.29 1.76 2.88; C5 1.94 -0.05 1.83; H6 2.82 -0.22 2.45; C7 -1.24 1.80 1.65; H8 -1.61 1.23 2.51; C9 -2.17 2.66 1.01; H10 -3.12 2.72 1.61; Hf(s) 0.67 -0.61 -2.60; Hf(s) -1.28 1.49 -0.86; Hf(s) -1.56 -1.74 -0.38; Hf(s) 1.98 1.43 -0.26; Si(s) 1.12 -1.26 0.67; Hf(s) -4.15 2.79 -0.45; Si(s) -1.76 4.23 -0.01"}}, "notes_on_the_results": {"doubts": ["C* moves an atom of the slab by 0.99 Å, so it doesn't simply lie on the face as that was cut.", "The top moves an atom of the slab by 1.12 Å, so it doesn't simply lie on the face as that was cut."]}, "run_times": ["a search for a fragment's poses with the learned potential PET-MAD (58 atoms): 562 s on 16 vCPUs (Intel Xeon).", "a search for a step's saddles with the learned potential PET-MAD (58 atoms): 734 s on 16 vCPUs (Intel Xeon).", "rev-vdW-DF2 search for a saddle and its ends in our DFT code, with the learned potential PET-MAD choosing the steps (58 atoms): 343 s on 16 vCPUs (AMD EPYC).", "rev-vdW-DF2 relaxation of a slab in our DFT code (48 atoms): 69 s on 16 vCPUs (Intel Xeon).", "rev-vdW-DF2 single point on a slab in our DFT code, with a search for lower electronic states, 3 runs (48 to 58 atoms): 25 to 248 s each on 16 vCPUs (Intel Xeon).", "r²SCAN+rVV10 single point on a slab in our DFT code, with a search for lower electronic states, 2 runs (48 to 58 atoms): 90 to 107 s each on 16 vCPUs (AMD EPYC).", "optB88-vdW single point on a slab in our DFT code, with a search for lower electronic states, 2 runs (48 to 58 atoms): 42 to 50 s each on 16 vCPUs (AMD EPYC).", "RPBE single point on a slab in our DFT code, with a search for lower electronic states, 2 runs (48 to 58 atoms): 24 to 38 s each on 16 vCPUs (AMD EPYC).", "searches for saddles and their ends with a learned potential, and not DFT (58 atoms): 12 s on one shared H100.", "rev-vdW-DF2 force constants of an adsorbate by finite differences in our DFT code, 2 runs (58 atoms): 637 to 983 s each on 16 vCPUs (Intel Xeon)."]}